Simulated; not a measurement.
{"formula": "C9H10N4O", "space_group": "P-1", "property": "Bader charges", "method": {"name": "r²SCAN+rVV10, with Bader's analysis of the density", "program": "our DFT code", "known_error": "In our tests on over 100 crystals, our DFT code's and VASP's mean charges of an element differed by 0.01 e in the median, and by about 0.3 e at most, in perchlorates, where our DFT code's match a calculation with all the electrons."}, "notes": ["Sites are numbered by element in the order of the structure's list, and are given only where an element's atoms differ by 0.05 e or more.", "A Bader charge is not an oxidation state: in a salt it's usually smaller, and in an alloy it also counts how the atoms share the space.", "Our own script averages the atoms' charges, and gives any maximum of the density on a bond between two like atoms of a non-metal or metalloid to those atoms.", "The remaining notes are on the crystal's structure and ground state.", "In a crystal of molecules, the gap in r²SCAN+rVV10 was typically 35 to 45% narrower than by G₀W₀ in our tests."], "values": {"mean_charges_e": {"C": 0.52, "H": 0.2, "O": -1.16, "N": -1.37}, "charges_of_unlike_sites_e": {"C1": 0.41, "C2": 0.49, "C3": -0.02, "C4": 0.0, "C5": -0.03, "C6": 0.36, "C7": -0.02, "C8": 1.78, "C9": 1.71, "H1": 0.03, "H2": 0.06, "H3": 0.09, "H4": 0.06, "H5": 0.07, "H6": 0.47, "H7": 0.11, "H8": 0.51, "H9": 0.5, "H10": 0.08, "N1": -1.31, "N2": -1.36, "N3": -1.39, "N4": -1.44}, "mean_basin_volumes_Å3": {"C": 9.5, "H": 5.2, "O": 14.5, "N": 16.7}}, "structure": {"cell": {"a": 6.952, "b": 7.766, "c": 9.439, "alpha": 107.72, "beta": 89.69, "gamma": 111.68}, "sites": [["C", "2i", 0.0118, 0.2796, 0.0582], ["C", "2i", 0.0154, 0.4815, 0.7226], ["C", "2i", 0.0346, 0.2358, 0.5], ["C", "2i", 0.0734, 0.6573, 0.4178], ["C", "2i", 0.2154, 0.5156, 0.7795], ["C", "2i", 0.235, 0.2688, 0.5568], ["C", "2i", 0.3234, 0.4088, 0.6963], ["C", "2i", 0.3739, 0.0959, 0.3407], ["C", "2i", 0.4733, 0.0817, 0.8282], ["H", "2i", 0.0391, 0.6568, 0.0154], ["H", "2i", 0.0393, 0.876, 0.6067], ["H", "2i", 0.134, 0.2325, 0.0106], ["H", "2i", 0.121, 0.8439, 0.9301], ["H", "2i", 0.228, 0.6809, 0.4616], ["H", "2i", 0.2324, 0.2501, 0.2748], ["H", "2i", 0.2901, 0.6234, 0.8871], ["H", "2i", 0.3446, 0.1301, 0.1369], ["H", "2i", 0.4177, 0.1081, 0.5534], ["H", "2i", 0.478, 0.4331, 0.7415], ["O", "2i", 0.1034, 0.4231, 0.2022], ["N", "2i", 0.2911, 0.1447, 0.2393], ["N", "2i", 0.3483, 0.1554, 0.4856], ["N", "2i", 0.4264, 0.1486, 0.9453], ["N", "2i", 0.4869, 0.984, 0.3075]], "relaxed_in": "r²SCAN+rVV10", "starting_structure": "a measured one from the Crystallography Open Database"}, "ground_state": {"method": "r²SCAN+rVV10", "program": "our DFT code", "energy_above_hull_meV_per_atom": 208, "magnetic_order": "none"}, "notes_on_the_results": {"notes": ["The basins leave out 2% of the cell, where the density is under 0.001 electrons per bohr³.", "The remaining notes are on the crystal's structure and ground state.", "Its volume ends 8% smaller and its cell's b ends 8% shorter than in the measured structure from which it began. The calculation leaves out thermal and zero-point expansion."]}, "run_times": {"this_property": ["Our DFT code, r²SCAN+rVV10 single point with Bader charges (48 atoms, 100 k-points): 34 s on 16 vCPUs (AMD EPYC)."]}}